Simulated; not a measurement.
{"formula": "Hf3TiN4", "space_group": "Pm-3m", "property": "dilute substitutional solute", "of": {"solute": "Al"}, "method": {"name": "r²SCAN supercell, relaxed in a fixed cell and corrected for its strain", "program": "dft", "known_error": "In pure non-magnetic metals, plain r²SCAN missed 22 measured heats of solution by 0.13 eV on average and up to 0.5, 32 changes of volume by 0.6 Å³ and up to 3.8, with transition metals' the worst, and 18 bindings with a vacancy by 0.07 eV and up to 0.2, and all three heats at saturation were 0.3 to 0.7 eV too high; no compound was checked; no magnet was checked in this functional."}, "notes": ["One atom of Al took the place of one of Ti or Hf or N in an antiferromagnetic supercell of 96 atoms that repeats every 10.0 Å, and the atoms were relaxed in the fixed cell. Each of five unlike sites was calculated.", "No site between the atoms was calculated. Each relaxation kept its starting symmetry, so a lower form with less would have been missed. Zero-point motion and the entropy of vibrations are left out.", "An element's sites are numbered in the order in which the structure lists them.", "The values leave out spin–orbit coupling."], "caution": "The crystal's structure or ground state is in some doubt; see the notes after the results.", "values": {"heat_of_solution_from_its_element_eV": null, "heat_of_solution_at_saturation_eV": null, "change_of_volume_Å3_per_solute_atom": null}, "structure": {"cell": {"a": 4.469}, "sites": [["Hf", "3c", 0, 0.5, 0.5], ["Ti", "1a", 0, 0, 0], ["N", "1b", 0.5, 0.5, 0.5], ["N", "3d", 0.5, 0, 0]], "relaxed_in": "r²SCAN", "starting_structure": "an ordered model of a disordered alloy, made by putting other elements into a structure from the Materials Project or the Crystallography Open Database and relaxing it with the learned potential PET-OMat"}, "ground_state": {"method": "r²SCAN", "program": "dft", "energy_above_hull_meV_per_atom": 42, "magnetic_order": "antiferromagnetic"}, "notes_on_the_results": {"notes": ["With the Al on Hf, which might be the cheapest site, the cell gave no energy. The calculation didn't finish. So the numbers below are only as calculated, and none counts as a value.", "Its heat of solution on Ti is −0.40 eV, counted from fcc Al (space group Fm-3m), so dissolving it gives off heat. That is for the growth of the host that favours the solute most, with a chemical potential, counted from the element at 0 K, of −2.13 eV for Ti, in equilibrium with solid TiN from the Materials Project and solid Hf₁₁N₁₂ from OQMD. It would be −0.12 eV on Hf, 5.36 eV on N2, 5.38 eV on N2 and 6.95 eV on N1, in the growth that favours each. So those differences aren't site preferences. In a growth in which the host is poorest in Ti, the Al prefers the site of Ti to that of Hf by 0.28 eV. In a growth in which the host is poorest in Hf, the Al prefers the site of Ti to that of Hf by 0.28 eV. In a growth in which the host is poorest in N, the Al prefers the site of Ti to that of Hf by 0.28 eV. At saturation the heat on Ti is 1.11 eV, with chemical potentials, counted from the elements at 0 K, of −0.42 eV for Al and −1.04 eV for Ti, in equilibrium with solid HfN from OQMD and solid AlN from the Materials Project. That heat depends on how stable solid HfN really is, for which only a predicted structure was used. The higher that is, the less dissolves. The host lies 42 meV per atom above its competing phases, which set the chemical potentials. Its own atoms' are on average that much higher, and one element's may be several times that, which would shift the heats.", "Relaxing moves the nearest atoms: 6 N by 0.12 Å inwards on average. By the cell's stress and the host's bulk modulus, each atom of Al would shrink the crystal by 0.8 Å³, or 7% of a mean atom's volume. The Al itself has next to no moment. The cell has a net moment of 0.38 μB.", "With the Al on N2, a check fails. It changes the moments of atoms over 5.5 Å away by up to 0.6 μB, so the supercell has left the crystal's magnetic state. That bears on no value, but does on any figure above for that site or pair.", "The remaining notes are on the crystal's structure and ground state.", "Only some starts reach its moments, and DFT often gives such a metal moments that the real one lacks, so this one's may not be real.", "Relaxing the crystal in its magnetic order failed or led to another order, so its structure is not its own minimum."]}, "run_times": {"this_property": ["Choice of a supercell: 2 s on 16 vCPUs (AMD EPYC).", "r²SCAN single point, 3 runs (16 atoms, 864 k-points, spin-polarised): 64 s to 2.6 min each on 16 vCPUs, summing to 4.8 min.", "r²SCAN single point, 5 runs (96 atoms, 144 k-points, spin-polarised): 6.3 to 44 min each on 32 vCPUs, summing to 92 min.", "r²SCAN relaxation in a fixed cell, with its SCF unconverged, 2 runs (96 atoms, 18 k-points, spin-polarised, 5 steps): 77 min to 2.1 h each on 16 vCPUs (AMD EPYC).", "r²SCAN relaxation in a fixed cell, out of memory (96 atoms, 18 k-points, spin-polarised): 11 s on 32 vCPUs (AMD EPYC).", "r²SCAN relaxation in a fixed cell, 10 runs (96 atoms, 18 k-points, spin-polarised): from 3.1 min (4 steps) to 16 min (7 steps) on 16 vCPUs, summing to 72 min.", "Together these used 124 vCPU-hours.", "Its runs, timed or not, include those on the perfect crystal, but not any shared ones behind its elements' energies and its competing phases."]}}